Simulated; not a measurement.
{"step": "cyclo[C(CC)CCHCHCHCH]* → cyclo[CCCHCHCHCH]* + C2*", "face": "Mo(111)", "about": "Part of a network of reactions for the thermal atomic layer deposition of Mo on itself. The slab was cut from the crystal at rev-vdW-DF2's lattice (a = 3.149 Å), and is 9.7 Å thick, with its lowest 50% of atoms held. In rev-vdW-DF2 its surface energy is 8% above that of the lowest face that was tried, (110). In rev-vdW-DF2's tests of this slab with Cl, CO and an adatom, a finer k-mesh than the energies' moved an energy of adsorption by up to 0.03 eV (1.5%), a wider cell (where the site was the same) by 0.010 eV (0.6%), and more held layers by 0.06 eV (3.7%), where the percentages are of those energies' mean size.", "method": "Plane-wave PAW DFT in our DFT code. rev-vdW-DF2 made the structures and vibrations, from starts that learned potentials proposed, and r²SCAN+rVV10, optB88-vdW and RPBE are single points on those structures. optB88-vdW is close kin to rev-vdW-DF2, so their agreement shows little, and RPBE has no dispersion, so it binds large fragments too weakly. A star marks what is adsorbed. Each fragment is alone in its cell on a clean face, where a film that grows is crowded and rough. Energies are electronic, with no zero-point energy unless they say so. The slab is Mo84, with its lowest 42 atoms held, in a cell of 1.20 nm² by 27.5 Å, with a dipole correction. Its k-mesh is 2×2 shifted for structures and 3×3 shifted for energies, which are extrapolated from a Gaussian smearing of 0.2 eV. Each energy had a search for lower electronic states. rev-vdW-DF2's also tested for a magnet, and the other methods have spin only where it found one. Wavenumbers are with the slab held still, so by the reduced mass the stretch of a bond to one of its atoms is too low, by up to about half where that atom is much the lighter. Reactants and products are each at their lowest found, and apart, from runs that aren't among those timed here. Atoms count as bonded within 1.22 times the sum of their covalent radii plus 0.1 Å, and hollows of different stacking aren't told apart.", "search": "The learned potential PET-MAD began 18 scans and 40 guesses with the bonds half made, and refined the lowest, which it also tried at 24 other places. Another learned potential climbed from 32 copies of the lowest tops. DFT tried 1 of the lowest paths, and a lower one may exist. Moves between sites and conformers are taken to be faster than the step. One calculator jumped between all these structures, which is the likely cause of any warning on its trajectory's energy.", "known_errors": ["Against 15 barriers of small molecules on Ru, Rh, Ir and NiAl, derived from measurements (three are those of functionals that match molecular beams, one of them RPBE), the mean absolute error was 0.41 eV (46% of the mean size) in rev-vdW-DF2, 0.50 (55%) in r²SCAN+rVV10, 0.35 (39%) in optB88-vdW and 0.16 (18%) in RPBE. On average rev-vdW-DF2 put the 7 from the gas 0.56 eV (77%) too low, the 5 splittings on the surface 0.29 eV (31%) too low and the 3 recombinations 0.28 eV (22%) too high. In rev-vdW-DF2, 29 differences between them of over 0.2 eV (0.87 on average) were 58% off, and 86% had the right sign. So rev-vdW-DF2 missed our pass mark (0.2 eV and 25%, with differences under 50% off and 85% right in sign). RPBE met it. Trends between faces are barely tested. No measured case had a halogen, a precursor or a large ligand, or was on Mo or a silicide.", "A random 162 steps were searched again on PET-MAD alone, about three times as hard and from another seed. In rev-vdW-DF2 its top was over 0.1 eV lower (about 14% of a typical barrier) in 24, and that much higher in 11. Only 10 of the lower ones were converged saddles that lead to the products, and those were at most 0.5 eV lower.", "As a test of the program alone, VASP made r²SCAN+rVV10 single points on the same structures for 1099 steps of smaller fragments without spin. Its barriers differed from our DFT code's by a mean 0.004 eV (0.6% of their mean size), and by at most 0.03."], "outcome": "The top is a saddle that was converged on DFT's forces, with a negative curvature along its mode. DFT relaxations from its two sides gave the structures before and after it. Those could stop at 0.05 eV/Å, so either may be a shelf and no true minimum.", "top_above_the_reactants_eV": {"rev-vdW-DF2": 0.74, "r²SCAN+rVV10": 0.8, "optB88-vdW": 0.77, "RPBE": 0.77, "range": "0.06 eV, 8% of their mean size (0.06 eV without RPBE)"}, "reaction_energy_eV": {"rev-vdW-DF2": -0.5, "r²SCAN+rVV10": -0.55, "optB88-vdW": -0.38, "RPBE": -0.38, "range": "0.17 eV, 38% of their mean size (0.17 eV without RPBE)", "signs": "agree"}, "rates": {"about": "By transition-state theory, at kT/h over the highest in free energy of the top and the two sides, with no tunnelling, diffusion or count of equivalent paths. Where two fragments meet, a constant is per site, and is to be multiplied by both coverages. The adsorbate's atoms vibrate harmonically on a rigid slab, with imaginary modes and those under 50 cm⁻¹ raised to that, which understates the entropy of what is loosely bound.", "°C": [200, 300, 400], "forward": {"rev-vdW-DF2_zero_point_change_to_the_top_eV": -0.07, "rev-vdW-DF2_prefactor_over_the_top_at_300_°C_per_s": "7.7e+12", "log10_rate_constant_per_s": {"rev-vdW-DF2": [5.7, 7.0, 7.9], "r²SCAN+rVV10": [5.1, 6.5, 7.5], "optB88-vdW": [5.3, 6.7, 7.7], "RPBE": [5.4, 6.7, 7.7], "range": [0.6, 0.5, 0.4], "range_without_RPBE": [0.6, 0.5, 0.4]}}, "backward": {"rev-vdW-DF2_zero_point_change_to_the_top_eV": 0.04, "rev-vdW-DF2_prefactor_over_the_top_at_300_°C_per_s": "2.6e+12", "log10_rate_constant_per_s": {"rev-vdW-DF2": [-1.3, 1.0, 2.7], "r²SCAN+rVV10": [-2.4, 0.2, 2.0], "optB88-vdW": [-0.3, 1.9, 3.4], "RPBE": [-0.3, 1.9, 3.4], "range": [2.1, 1.7, 1.4], "range_without_RPBE": [2.1, 1.7, 1.4]}}}, "in_rev-vdW-DF2": {"apart": {"cyclo[C(CC)CCHCHCHCH]*": "C to 4 Mo (×2); C to 1 Mo (×2); C to 2 Mo (×2)", "cyclo[CCCHCHCHCH]*": "C to 4 Mo (×2); C to 1 Mo (×3)", "C2*": "C to 4 Mo (×2)"}, "along_the_path": {"before": {"eV_against_the_top_on_the_structures_mesh": -0.75, "parting_C2–C3_Å": 1.48, "bonded": "C to 4 Mo (×2); C to 1 Mo (×2); C to 2 Mo (×2)"}, "top": {"eV_against_the_top_on_the_structures_mesh": 0.0, "parting_C2–C3_Å": 2.02, "bonded": "C to 4 Mo (×2); C to 2 Mo (×2); C to 1 Mo (×3)"}, "after": {"eV_against_the_top_on_the_structures_mesh": -1.1, "parting_C2–C3_Å": 3.36, "bonded": "C to 4 Mo (×2); C to 3 Mo (×2); C to 1 Mo (×4)"}}, "at_the_top": {"bonds_to_the_slab_Å": {"C1–Mo(s)": [2.15, 2.2, 2.2, 2.24], "C2–Mo(s)": [2.21, 2.25, 2.35, 2.39], "C3–Mo(s)": [2.12, 2.47], "C4–Mo(s)": [2.15, 2.23], "C5–Mo(s)": [2.56], "C7–Mo(s)": [2.47], "C11–Mo(s)": [2.46]}, "own_bonds_Å": {"C1–C2": 1.42, "C3–C4": 1.42, "C4–C5": 1.44, "C5–C7": 1.43, "C7–C9": 1.41, "C3–C11": 1.45, "C9–C11": 1.4}, "bader_charge_e": -2.47, "bader_charges_e": {"C1": -0.84, "C2": -0.66, "C3": -0.3, "C4": -0.39, "C5": -0.14, "C7": -0.16, "C9": -0.0, "C11": -0.12}, "work_function_eV": {"clean": 4.27, "with_it": 4.03}, "d_band_centre_of_the_bonded_atoms_when_clean_eV": -0.16, "largest_move_of_a_slab_atom_Å": 0.15, "wavenumbers_cm-1": "298i 123 131 202 218 291 312 399 424 434 472 494 545 578 586 621 680 739 812 881 891 942 966 1034 1114 1139 1147 1262 1310 1328 1422 1434 3011 3021 3049 3077", "structure_Å": "C1 0.00 0.00 0.47; C2 1.39 0.24 0.62; C3 1.99 -1.50 1.45; C4 0.90 -2.41 1.37; C5 1.22 -3.75 1.80; H6 0.41 -4.49 1.84; C7 2.48 -4.09 2.39; H8 2.61 -5.07 2.87; C9 3.41 -3.06 2.66; H10 4.32 -3.29 3.23; C11 3.15 -1.75 2.26; H12 3.78 -0.93 2.64; Mo(s) 0.90 -0.26 -1.52; Mo(s) -1.79 0.30 -0.67; Mo(s) -0.80 -2.06 0.10; Mo(s) 0.07 2.16 0.06; Mo(s) 2.60 1.80 -0.64; Mo(s) 3.35 -0.63 0.08; Mo(s) 1.76 -2.77 -0.66; Mo(s) 2.60 -5.11 0.13"}}, "run_times": ["a search for a fragment's poses with the learned potential PET-MAD (96 atoms): 635 s on 16 vCPUs (Intel Xeon).", "a search for a step's saddles with the learned potential PET-MAD (96 atoms): 1,451 s on 16 vCPUs (AMD EPYC).", "rev-vdW-DF2 search for a saddle and its ends in our DFT code, with the learned potential PET-MAD choosing the steps (96 atoms): 869 s on 16 vCPUs (AMD EPYC).", "rev-vdW-DF2 relaxation of a slab in our DFT code (84 atoms): 71 s on 16 vCPUs (Intel Xeon).", "rev-vdW-DF2 single point on a slab in our DFT code, with a search for lower electronic states, 3 runs (84 to 96 atoms): 73 to 1,375 s each on 16 vCPUs (AMD EPYC, Intel Xeon).", "r²SCAN+rVV10 single point on a slab in our DFT code, with a search for lower electronic states, 2 runs (84 to 96 atoms): 220 to 457 s each on 16 vCPUs (AMD EPYC).", "optB88-vdW single point on a slab in our DFT code, with a search for lower electronic states, 2 runs (84 to 96 atoms): 70 to 247 s each on 16 vCPUs (AMD EPYC, Intel Xeon).", "RPBE single point on a slab in our DFT code, with a search for lower electronic states, 2 runs (84 to 96 atoms): 80 to 105 s each on 16 vCPUs (AMD EPYC, Intel Xeon).", "searches for saddles and their ends with a learned potential, and not DFT (96 atoms): 35 s on one shared H100.", "rev-vdW-DF2 force constants of an adsorbate by finite differences in our DFT code, 2 runs (96 atoms): 1,041 to 1,710 s each on 16 vCPUs (AMD EPYC, Intel Xeon)."]}